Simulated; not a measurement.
{"formula": "FeTiO3", "space_group": "Cmcm", "property": "band gap", "method": {"name": "HSE06, without phonons or spin–orbit coupling", "program": "dft", "known_error": "In our tests on 44 magnetic insulators of 3d metals, HSE06 missed the measured gap, mostly an edge of absorption, by 0.7 eV on average, and was usually too wide."}, "notes": ["Whether the gap is direct is judged in the zone of the magnetic cell, which is twice as large as the crystal's primitive cell and folds its bands.", "The remaining notes are on the crystal's structure and ground state.", "r²SCAN+U can choose the wrong magnetic order, or give one to a crystal that really has none."], "caution": "The crystal's structure or ground state is in some doubt; see the notes after the results.", "values": {"band_gap_eV": 2.46, "gap_type": "indirect", "least_direct_gap_eV": 2.51, "sizes_of_the_largest_moments_within_atomic_spheres_μB": {"Fe": 3.29}}, "measured": ["Measured on FeTiO3 (ilmenite, R-3): ordered moment 4 μB (for Fe).", "Measured on FeTiO3 (R-3): ordered moment 4 μB (for Fe, approximate, neutron diffraction)."], "structure": {"cell": {"a": 5.336, "b": 10.399, "c": 5.336}, "sites": [["Fe", "4c", 0, 0.0873, 0.25], ["Ti", "4c", 0, 0.4349, 0.25], ["O", "4c", 0, 0.2695, 0.25], ["O", "8e", 0.2626, 0, 0]], "relaxed_in": "r²SCAN+U (U = 2.5 eV on Fe and 1.4 eV on Ti)", "starting_structure": "a calculated one from the Alexandria database"}, "ground_state": {"method": "r²SCAN+U", "program": "dft", "energy_above_hull_meV_per_atom": 76, "band_gap_eV": 1.92, "magnetic_order": "antiferromagnetic"}, "notes_on_the_results": {"notes": ["The remaining notes are on the crystal's structure and ground state.", "The crystal lies 76 meV per atom above another structure of this formula, one from the Materials Project in space group P-1."]}, "run_times": {"this_property": ["HSE06 single point with band energies (20 atoms, 24 k-points, bands at 5 k-points, spin-polarised): 72 s on 16 vCPUs (Intel Xeon)."]}}